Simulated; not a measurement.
{"formula": "Na3Ca2EuBiSb2", "space_group": "Amm2", "property": "Bader charges", "method": {"name": "r²SCAN+rVV10, with Bader's analysis of the density", "program": "our DFT code", "known_error": "In our tests on over 100 crystals, our DFT code's and VASP's mean charges of an element differed by 0.01 e in the median, and by about 0.3 e at most, in perchlorates, where our DFT code's match a calculation with all the electrons."}, "notes": ["A Bader charge is not an oxidation state: in a salt it's usually smaller, and in an alloy it also counts how the atoms share the space.", "Our own script averages the atoms' charges, and gives any maximum of the density on a bond between two like atoms of a non-metal or metalloid to those atoms.", "The values leave out spin–orbit coupling.", "The remaining notes are on the crystal's structure and ground state.", "r²SCAN can make the volume of a compound of divalent Eu 5% too small.", "r²SCAN puts europium's filled 4f states too high, so the real gap may be much wider than r²SCAN's.", "The ground state's two gaps alone don't show whether spin–orbit coupling has inverted the bands.", "With spin–orbit coupling a gap in r²SCAN+rVV10 is usually too narrow, unless the bands are inverted, so it needn't be nearer the real one than the gap without.", "r²SCAN+rVV10 can choose the wrong magnetic order, or give one to a crystal that really has none."], "caution": "The crystal's structure or ground state is in some doubt; see the notes after the results.", "structure": {"cell": {"a": 4.738, "b": 14.01, "c": 7.99}, "sites": [["Na", "2a", 0, 0, 0], ["Na", "4d", 0, 0.1226, 0.3678], ["Ca", "4e", 0.5, 0.21, 0.0371], ["Eu", "2b", 0.5, 0, 0.6695], ["Bi", "2b", 0.5, 0, 0.2424], ["Sb", "4d", 0, 0.1689, 0.7472]], "relaxed_in": "r²SCAN+rVV10", "starting_structure": "a calculated one from the Open Quantum Materials Database"}, "values": {"mean_charges_e": {"Na": 0.77, "Ca": 1.41, "Eu": 1.25, "Bi": -2.12, "Sb": -2.12}, "mean_basin_volumes_Å3": {"Na": 9.9, "Ca": 17.2, "Eu": 25.2, "Bi": 62.2, "Sb": 56.8}}, "ground_state": {"method": "r²SCAN+rVV10", "program": "our DFT code", "energy_above_hull_meV_per_atom": 4, "magnetic_order": "ferromagnetic", "kind_of_order_is_decided_in_this_method": false}, "notes_on_the_results": {"notes": ["The remaining notes are on the crystal's structure and ground state.", "The magnetic order is undecided, since the lowest states are too close to rank with confidence.", "The gap depends on the order: in r²SCAN+rVV10 and on the same k-points, another state, with opposed spins and no net moment, has a gap that is 0.11 eV wider."]}, "run_times": {"this_property": ["Our DFT code, r²SCAN+rVV10 single point with Bader charges (9 atoms, 240 k-points, spin-polarised): 38 s on 16 vCPUs (Intel Xeon)."]}}